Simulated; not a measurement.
{"formula": "CeCo3B2", "space_group": "P6/mmm", "property": "sound speeds, the Debye temperature, and rough estimates of the thermal conductivity", "method": {"name": "Christoffel's equation for sound, starting from the crystal as relaxed in RPBE", "program": "dft", "run_in": "RPBE", "by_quantity": ["Debye temperature, longitudinal speed of sound, transverse speed of sound: RPBE, from the elastic constants"], "in_general": "The elastic constants, from strained cells in the ground state's own method, give the speeds and the Debye temperature. Cahill's model gives the conductivity of a glass, and Slack's formula a rough one for the crystal, with no scattering calculated and the anharmonicity guessed from Poisson's ratio. In our test on 51 measured crystals, with r²SCAN's elastic constants, Slack's was typically off by a factor of 2.6, either way. The ground state's own program gives the stresses. Our own scripts fit the elastic constants to them, and apply the published formulas."}, "structure": {"cell": {"a": 5.07, "c": 3.041}, "sites": [["Ce", "1a", 0, 0, 0], ["Co", "3g", 0.5, 0, 0.5], ["B", "2c", "1/3", "2/3", 0]], "relaxed_in": "RPBE", "starting_structure": "a measured one from the Crystallography Open Database"}, "values": {"longitudinal_sound_speed_of_a_polycrystal_in_km/s": 6.44, "shear_sound_speed_of_a_polycrystal_in_km/s": 3.63, "Debye_mean_of_the_sound_speeds_in_km/s": 4.03, "highest_sound_speed_in_any_direction_in_km/s": 6.63, "lowest_sound_speed_in_any_direction_in_km/s": 3.24, "acoustic_impedance_of_a_polycrystal_in_MRayl": 53.5, "Debye_temperature_from_the_elastic_constants_in_K": 535, "least_lattice_thermal_conductivity_at_300_K_by_Cahill's_model_in_W/(m_K)": 1.25, "lattice_thermal_conductivity_at_300_K_by_Slack's_formula_in_W/(m_K)": null}, "notes_on_the_results": {"notes": ["Sound, from the elastic constants by the DFT code's RPBE: in a polycrystal 6.44 km/s lengthwise and 3.63 in shear, from a bulk modulus of 198 GPa, a shear modulus of 110 GPa and a density of 8.31 g/cm³. Its acoustic impedance is 53.5 MRayl.", "The three waves' speeds in km/s are 6.63, 4.08 and 3.60 along a; 5.87, 3.60 and 3.60 along c. Over all directions they range from 3.24 to 6.63.", "Debye temperature: 535 K, from a mean speed of 4.03 km/s, which is over the single crystal's directions and weights the slowest waves most.", "Cahill's model gives 1.25 W/(m K) at 300 K for the conductivity that its lattice would have as a glass, which is roughly the least that it could have.", "In RPBE it is a metal, whose electrons carry and scatter heat, so Slack's estimate is left out."]}, "run_times": {"this_calculation": ["RPBE relaxation in a fixed cell for the elastic constants, 4 runs (6 atoms, 4,312 k-points): from 8 s (1 step) to 1.7 min (3 steps) on 16 vCPUs, summing to 2.5 min."]}}